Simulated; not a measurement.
{"material": "amorphous Tb₀.₇Hf₀.₃O₁N₀.₄₃ on 4H-SiC", "family": "amorphous insulators on GaN and silicon carbide", "design": {"channel": "4H-SiC", "host": "Tb", "guest": "Hf", "share": 0.3, "nitrogen": 0.3}, "what": "one periodic stack of amorphous Tb₀.₇Hf₀.₃O₁N₀.₄₃ and 4H-SiC(0001), with two interfaces", "formula": "Hf12Tb28C120H24N20O48Si120", "method": "Quenched from the melt with the learned potential PET-MAD, and partly relaxed in r²SCAN (our DFT code) with the channel's inner planes held. The barriers use this stack's line-up, HSE06 edges for the channel, and dielectric-dependent PBE0 edges for the vibrating glass. The channel is two mirrored halves, whose backs are capped with hydrogen and face each other across a gap.", "check_against_measurements": {"summary": "Barriers for holes were compared with 18 photoemission values from three groups, mostly of simple oxides on GaN. A change of insulator within one group's values was 0.63 eV off, against 1.03 eV for predicting no change, but among the metal oxides alone it was hardly better than predicting no change. Barriers for electrons failed the same check (1.6 eV off, no better than no change), and oxynitrides, the interface's own dipole and the other properties are unchecked.", "properties": {"barrier for holes": {"bar": "missed, with an error in a change of 0.63 eV, where 0.5 was allowed and predicting no change gives 1.03", "least_change_taken_as_resolved": "0.65 eV"}}, "failed": {"barrier for electrons": "an error in a change of 1.63 eV, against a bar of 0.50 and 1.60 for predicting no change"}}, "known_limit": "Against 12 measured cases on GaN and SiC, ten of this method's conduction edges were within about 0.8 eV, as often high as low. MgO's was about 3 eV too low, and that of an oxide of Al and Ti 1.5 eV too high. So a change in the barrier for electrons between insulators was no better than predicting none. Where our DFT code holds a lanthanide's 4f shell in the core, it uses pslibrary's PAW files with an added f projector. That projector was set by agreement with VASP, so a repeat in VASP isn't wholly independent.", "caveats": ["The learned potential treated Tb as Y. DFT has Tb with its 4f shell in the core, so the edges leave out any 4f levels.", "By our own rule, a cell is partly crystallised if its cations' strongest Bragg peak is over half a perfect crystal's. Glassy ones have 0.15 to 0.4 of it, and some lie between.", "The hybrid's gaps of these glasses can miss those of real films by about 2 eV either way. Silica's is 9.9 eV against a measured 8.9 (Afanas'ev and Stesmans, 2000), and MgO's barriers on GaN are 2.3 eV for holes and 0.1 for electrons, against a measured 1.2 and 2.8 (Supardan and colleagues, 2019)."], "quench_ps": 13.8, "partly_crystallised": false, "strongest_bragg_peak_of_the_cations": 0.3, "barriers_ev": {"electrons": 0.094, "holes": 0.604}, "r2scan_gap_at_one_k_point_ev": 1.271, "largest_force_left_ev_angstrom": 0.058, "structure_from_learned_potential": {"lattice_angstrom": [[9.228, 5.328, 0.0], [-9.228, 5.328, 0.0], [0.0, 0.0, 45.11]], "sites_fractional": [["Si", 0.0087, 0.5058, 0.6086], ["Si", 0.1638, 0.8378, 0.6085], ["Si", 0.9902, 0.9926, 0.6089], ["Si", 0.1581, 0.3273, 0.5963], ["Si", 0.335, 0.6734, 0.6106], ["Si", 0.3306, 0.1706, 0.6082], ["Si", 0.4996, 0.5005, 0.6077], ["Si", 0.6694, 0.8349, 0.61], ["Si", 0.4938, 0.9965, 0.6076], ["Si", 0.6594, 0.3265, 0.6096], ["Si", 0.8242, 0.6554, 0.6071], ["Si", 0.8255, 0.1668, 0.6072], ["C", 0.1701, 0.6729, 0.5943], ["C", 0.3293, 0.0032, 0.5939], ["C", 0.1596, 0.1595, 0.5934], ["C", 0.3293, 0.4987, 0.5949], ["C", 0.5008, 0.8321, 0.5944], ["C", 0.4981, 0.3345, 0.5941], ["C", 0.6625, 0.6655, 0.5936], ["C", 0.8314, 0.0011, 0.594], ["C", 0.6592, 0.1638, 0.5932], ["C", 0.8325, 0.493, 0.5944], ["C", 0.9927, 0.8286, 0.5943], ["C", 0.9951, 0.334, 0.5923], ["Si", 0.1676, 0.6686, 0.5523], ["Si", 0.3329, 0.0006, 0.5521], ["Si", 0.1652, 0.1639, 0.5508], ["Si", 0.3339, 0.5014, 0.5513], ["Si", 0.5002, 0.8332, 0.5525], ["Si", 0.5007, 0.3335, 0.552], ["Si", 0.666, 0.6667, 0.5519], ["Si", 0.8323, 0.9994, 0.5522], ["Si", 0.6649, 0.1661, 0.5519], ["Si", 0.8332, 0.4984, 0.5523], ["Si", 0.9984, 0.8322, 0.5522], ["Si", 0.9981, 0.3337, 0.5504], ["C", 0.1667, 0.5, 0.5378], ["C", 0.3333, 0.8333, 0.5378], ["C", 0.1667, 1.0, 0.5378], ["C", 0.3333, 0.3333, 0.5378], ["C", 0.5, 0.6667, 0.5378], ["C", 0.5, 0.1667, 0.5378], ["C", 0.6667, 0.5, 0.5378], ["C", 0.8333, 0.8333, 0.5378], ["C", 0.6667, 1.0, 0.5378], ["C", 0.8333, 0.3333, 0.5378], ["C", 0.0, 0.6667, 0.5378], ["C", 0.0, 0.1667, 0.5378], ["Si", 0.1667, 0.5, 0.4959], ["Si", 0.3333, 0.8333, 0.4959], ["Si", 0.1667, 1.0, 0.4959], ["Si", 0.3333, 0.3333, 0.4959], ["Si", 0.5, 0.6667, 0.4959], ["Si", 0.5, 0.1667, 0.4959], ["Si", 0.6667, 0.5, 0.4959], ["Si", 0.8333, 0.8333, 0.4959], ["Si", 0.6667, 1.0, 0.4959], ["Si", 0.8333, 0.3333, 0.4959], ["Si", 0.0, 0.6667, 0.4959], ["Si", 0.0, 0.1667, 0.4959], ["C", 0.1667, 0.6667, 0.4819], ["C", 0.3333, 0.0, 0.4819], ["C", 0.1667, 0.1667, 0.4819], ["C", 0.3333, 0.5, 0.4819], ["C", 0.5, 0.8333, 0.4819], ["C", 0.5, 0.3333, 0.4819], ["C", 0.6667, 0.6667, 0.4819], ["C", 0.8333, 0.0, 0.4819], ["C", 0.6667, 0.1667, 0.4819], ["C", 0.8333, 0.5, 0.4819], ["C", 0.0, 0.8333, 0.4819], ["C", 0.0, 0.3333, 0.4819], ["Si", 0.1667, 0.6667, 0.44], ["Si", 0.3333, 0.0, 0.44], ["Si", 0.1667, 0.1667, 0.44], ["Si", 0.3333, 0.5, 0.44], ["Si", 0.5, 0.8333, 0.44], ["Si", 0.5, 0.3333, 0.44], ["Si", 0.6667, 0.6667, 0.44], ["Si", 0.8333, 0.0, 0.44], ["Si", 0.6667, 0.1667, 0.44], ["Si", 0.8333, 0.5, 0.44], ["Si", 0.0, 0.8333, 0.44], ["Si", 0.0, 0.3333, 0.44], ["C", 1.0, 0.5, 0.4262], ["C", 0.1667, 0.8333, 0.4262], ["C", 0.0, 0.0, 0.4262], ["C", 0.1667, 0.3333, 0.4262], ["C", 0.3333, 0.6667, 0.4262], ["C", 0.3333, 0.1667, 0.4262], ["C", 0.5, 0.5, 0.4262], ["C", 0.6667, 0.8333, 0.4262], ["C", 0.5, 1.0, 0.4262], ["C", 0.6667, 0.3333, 0.4262], ["C", 0.8333, 0.6667, 0.4262], ["C", 0.8333, 0.1667, 0.4262], ["Si", 1.0, 0.5, 0.3842], ["Si", 0.1667, 0.8333, 0.3842], ["Si", 0.0, 0.0, 0.3842], ["Si", 0.1667, 0.3333, 0.3842], ["Si", 0.3333, 0.6667, 0.3842], ["Si", 0.3333, 0.1667, 0.3842], ["Si", 0.5, 0.5, 0.3842], ["Si", 0.6667, 0.8333, 0.3842], ["Si", 0.5, 1.0, 0.3842], ["Si", 0.6667, 0.3333, 0.3842], ["Si", 0.8333, 0.6667, 0.3842], ["Si", 0.8333, 0.1667, 0.3842], ["C", 0.1667, 0.6667, 0.3702], ["C", 0.3333, 0.0, 0.3702], ["C", 0.1667, 0.1667, 0.3702], ["C", 0.3333, 0.5, 0.3702], ["C", 0.5, 0.8333, 0.3702], ["C", 0.5, 0.3333, 0.3702], ["C", 0.6667, 0.6667, 0.3702], ["C", 0.8333, 0.0, 0.3702], ["C", 0.6667, 0.1667, 0.3702], ["C", 0.8333, 0.5, 0.3702], ["C", 0.0, 0.8333, 0.3702], ["C", 0.0, 0.3333, 0.3702], ["H", 0.1667, 0.6667, 0.3465], ["H", 0.3333, 0.0, 0.3465], ["H", 0.1667, 0.1667, 0.3465], ["H", 0.3333, 0.5, 0.3465], ["H", 0.5, 0.8333, 0.3465], ["H", 0.5, 0.3333, 0.3465], ["H", 0.6667, 0.6667, 0.3465], ["H", 0.8333, 0.0, 0.3465], ["H", 0.6667, 0.1667, 0.3465], ["H", 0.8333, 0.5, 0.3465], ["H", 0.0, 0.8333, 0.3465], ["H", 0.0, 0.3333, 0.3465], ["Si", 0.0014, 0.5114, 0.0005], ["Si", 0.1813, 0.8384, 0.9999], ["Si", 0.9976, 0.9954, 0.9982], ["Si", 0.1649, 0.3337, 0.9973], ["Si", 0.3276, 0.6589, 0.0021], ["Si", 0.3325, 0.1687, 0.9999], ["Si", 0.5043, 0.506, 0.9986], ["Si", 0.6637, 0.8421, 0.0002], ["Si", 0.5077, 0.0148, 0.0017], ["Si", 0.6736, 0.3377, 0.9986], ["Si", 0.8345, 0.6696, 0.0005], ["Si", 0.8365, 0.1748, 0.9975], ["C", 0.1694, 0.6698, 0.0154], ["C", 0.338, 0.0076, 0.0145], ["C", 0.1637, 0.1661, 0.0124], ["C", 0.3342, 0.4965, 0.0138], ["C", 0.4948, 0.8361, 0.0135], ["C", 0.5025, 0.3369, 0.0124], ["C", 0.6678, 0.6738, 0.0132], ["C", 0.8351, 0.0051, 0.0124], ["C", 0.6743, 0.1742, 0.0147], ["C", 0.8329, 0.504, 0.0145], ["C", 0.0065, 0.8345, 0.0129], ["C", 0.0022, 0.3399, 0.0124], ["Si", 0.1668, 0.6671, 0.0565], ["Si", 0.3338, 0.0014, 0.0562], ["Si", 0.1658, 0.1667, 0.0551], ["Si", 0.3332, 0.4985, 0.0557], ["Si", 0.499, 0.8337, 0.0559], ["Si", 0.5005, 0.3341, 0.0551], ["Si", 0.6666, 0.6677, 0.0555], ["Si", 0.834, 0.0014, 0.0551], ["Si", 0.6687, 0.1685, 0.056], ["Si", 0.8329, 0.5002, 0.0559], ["Si", 0.0014, 0.8336, 0.0553], ["Si", 0.0002, 0.3342, 0.0549], ["C", 0.1667, 0.5, 0.0696], ["C", 0.3333, 0.8333, 0.0696], ["C", 0.1667, 1.0, 0.0696], ["C", 0.3333, 0.3333, 0.0696], ["C", 0.5, 0.6667, 0.0696], ["C", 0.5, 0.1667, 0.0696], ["C", 0.6667, 0.5, 0.0696], ["C", 0.8333, 0.8333, 0.0696], ["C", 0.6667, 1.0, 0.0696], ["C", 0.8333, 0.3333, 0.0696], ["C", 0.0, 0.6667, 0.0696], ["C", 0.0, 0.1667, 0.0696], ["Si", 0.1667, 0.5, 0.1116], ["Si", 0.3333, 0.8333, 0.1116], ["Si", 0.1667, 1.0, 0.1116], ["Si", 0.3333, 0.3333, 0.1116], ["Si", 0.5, 0.6667, 0.1116], ["Si", 0.5, 0.1667, 0.1116], ["Si", 0.6667, 0.5, 0.1116], ["Si", 0.8333, 0.8333, 0.1116], ["Si", 0.6667, 1.0, 0.1116], ["Si", 0.8333, 0.3333, 0.1116], ["Si", 0.0, 0.6667, 0.1116], ["Si", 0.0, 0.1667, 0.1116], ["C", 0.1667, 0.6667, 0.1256], ["C", 0.3333, 0.0, 0.1256], ["C", 0.1667, 0.1667, 0.1256], ["C", 0.3333, 0.5, 0.1256], ["C", 0.5, 0.8333, 0.1256], ["C", 0.5, 0.3333, 0.1256], ["C", 0.6667, 0.6667, 0.1256], ["C", 0.8333, 0.0, 0.1256], ["C", 0.6667, 0.1667, 0.1256], ["C", 0.8333, 0.5, 0.1256], ["C", 0.0, 0.8333, 0.1256], ["C", 0.0, 0.3333, 0.1256], ["Si", 0.1667, 0.6667, 0.1675], ["Si", 0.3333, 0.0, 0.1675], ["Si", 0.1667, 0.1667, 0.1675], ["Si", 0.3333, 0.5, 0.1675], ["Si", 0.5, 0.8333, 0.1675], ["Si", 0.5, 0.3333, 0.1675], ["Si", 0.6667, 0.6667, 0.1675], ["Si", 0.8333, 0.0, 0.1675], ["Si", 0.6667, 0.1667, 0.1675], ["Si", 0.8333, 0.5, 0.1675], ["Si", 0.0, 0.8333, 0.1675], ["Si", 0.0, 0.3333, 0.1675], ["C", 1.0, 0.5, 0.1813], ["C", 0.1667, 0.8333, 0.1813], ["C", 0.0, 0.0, 0.1813], ["C", 0.1667, 0.3333, 0.1813], ["C", 0.3333, 0.6667, 0.1813], ["C", 0.3333, 0.1667, 0.1813], ["C", 0.5, 0.5, 0.1813], ["C", 0.6667, 0.8333, 0.1813], ["C", 0.5, 1.0, 0.1813], ["C", 0.6667, 0.3333, 0.1813], ["C", 0.8333, 0.6667, 0.1813], ["C", 0.8333, 0.1667, 0.1813], ["Si", 1.0, 0.5, 0.2233], ["Si", 0.1667, 0.8333, 0.2233], ["Si", 0.0, 0.0, 0.2233], ["Si", 0.1667, 0.3333, 0.2233], ["Si", 0.3333, 0.6667, 0.2233], ["Si", 0.3333, 0.1667, 0.2233], ["Si", 0.5, 0.5, 0.2233], ["Si", 0.6667, 0.8333, 0.2233], ["Si", 0.5, 1.0, 0.2233], ["Si", 0.6667, 0.3333, 0.2233], ["Si", 0.8333, 0.6667, 0.2233], ["Si", 0.8333, 0.1667, 0.2233], ["C", 0.1667, 0.6667, 0.2372], ["C", 0.3333, 0.0, 0.2372], ["C", 0.1667, 0.1667, 0.2372], ["C", 0.3333, 0.5, 0.2372], ["C", 0.5, 0.8333, 0.2372], ["C", 0.5, 0.3333, 0.2372], ["C", 0.6667, 0.6667, 0.2372], ["C", 0.8333, 0.0, 0.2372], ["C", 0.6667, 0.1667, 0.2372], ["C", 0.8333, 0.5, 0.2372], ["C", 0.0, 0.8333, 0.2372], ["C", 0.0, 0.3333, 0.2372], ["H", 0.1667, 0.6667, 0.261], ["H", 0.3333, 0.0, 0.261], ["H", 0.1667, 0.1667, 0.261], ["H", 0.3333, 0.5, 0.261], ["H", 0.5, 0.8333, 0.261], ["H", 0.5, 0.3333, 0.261], ["H", 0.6667, 0.6667, 0.261], ["H", 0.8333, 0.0, 0.261], ["H", 0.6667, 0.1667, 0.261], ["H", 0.8333, 0.5, 0.261], ["H", 0.0, 0.8333, 0.261], ["H", 0.0, 0.3333, 0.261], ["O", 0.3457, 0.0437, 0.7035], ["Tb", 0.3717, 0.0588, 0.8839], ["Tb", 0.2211, 0.2482, 0.7934], ["N", 0.6778, 0.3337, 0.9608], ["O", 0.3924, 0.4089, 0.8212], ["N", 0.6904, 0.8382, 0.6477], ["N", 0.3015, 0.8935, 0.7556], ["O", 0.9552, 0.5006, 0.8437], ["Tb", 0.7942, 0.4581, 0.8809], ["Tb", 0.5457, 0.3269, 0.8143], ["N", 0.2095, 0.6524, 0.8049], ["O", 0.0066, 0.5447, 0.9651], ["N", 0.5787, 0.9137, 0.7006], ["Tb", 0.5363, 0.8286, 0.8707], ["Tb", 0.902, 0.1757, 0.8628], ["Tb", 0.004, 0.3963, 0.9329], ["O", 0.5966, 0.1545, 0.735], ["Tb", 0.5471, 0.1047, 0.6815], ["O", 0.5261, 0.8511, 0.8198], ["O", 0.0617, 0.8104, 0.7004], ["N", 0.8266, 0.1926, 0.6436], ["Hf", 0.7182, 0.8213, 0.7387], ["O", 0.6959, 0.985, 0.7628], ["N", 0.8046, 0.78, 0.775], ["Hf", 0.4013, 0.1432, 0.7454], ["O", 0.3637, 0.1273, 0.8392], ["O", 0.6443, 0.8525, 0.964], ["O", 0.8471, 0.7312, 0.902], ["O", 0.9224, 0.3157, 0.7591], ["O", 0.33, 0.8533, 0.8623], ["Hf", 0.5997, 0.4503, 0.6771], ["O", 0.0167, 0.5908, 0.9038], ["Tb", 0.2436, 0.41, 0.658], ["N", 0.5656, 0.2678, 0.904], ["O", 0.4767, 0.9847, 0.6429], ["O", 0.797, 0.5055, 0.6947], ["Tb", 0.3482, 0.9183, 0.8145], ["Hf", 0.5052, 0.3277, 0.9417], ["O", 0.2156, 0.4112, 0.767], ["O", 0.0025, 0.6617, 0.7657], ["N", 0.164, 0.3342, 0.9589], ["O", 0.0645, 0.1271, 0.8838], ["Tb", 0.8592, 0.7637, 0.6791], ["Hf", 0.6721, 0.1771, 0.9291], ["O", 0.3142, 0.6346, 0.9654], ["Tb", 0.1732, 0.7018, 0.677], ["O", 0.1004, 0.2182, 0.6855], ["Hf", 0.9574, 0.9005, 0.8735], ["Tb", 0.7533, 0.9291, 0.8091], ["O", 0.1602, 0.8499, 0.6446], ["O", 0.4721, 0.324, 0.7088], ["O", 0.4907, 0.6981, 0.914], ["Tb", 0.2859, 0.3734, 0.8655], ["Tb", 0.0765, 0.3399, 0.7242], ["O", 0.4848, 0.497, 0.6451], ["Tb", 0.0242, 0.7439, 0.9356], ["Hf", 0.5262, 0.735, 0.6752], ["N", 0.6278, 0.6455, 0.7035], ["Tb", 0.693, 0.721, 0.9362], ["N", 0.6433, 0.3195, 0.6484], ["Hf", 0.2093, 0.6779, 0.7596], ["Hf", 0.5043, 0.9182, 0.7418], ["O", 0.3296, 0.165, 0.9625], ["Tb", 0.8569, 0.4683, 0.7398], ["Tb", 0.1655, 0.6205, 0.8659], ["O", 0.8614, 0.2683, 0.7013], ["O", 0.9901, 0.9759, 0.9618], ["Tb", 0.3977, 0.618, 0.8066], ["N", 0.8344, 0.2725, 0.8991], ["O", 0.7962, 0.6229, 0.6422], ["O", 0.1893, 0.4657, 0.9001], ["O", 0.0081, 0.8355, 0.8375], ["N", 0.4389, 0.7071, 0.7546], ["N", 0.0383, 0.5106, 0.6465], ["Tb", 0.0053, 0.4061, 0.8053], ["O", 0.4388, 0.328, 0.7687], ["O", 0.3156, 0.1914, 0.6438], ["Tb", 0.8704, 0.6357, 0.8101], ["O", 0.3031, 0.4973, 0.7007], ["O", 0.0948, 0.5586, 0.7211], ["O", 0.5247, 0.037, 0.9656], ["O", 0.149, 0.9488, 0.905], ["Tb", 0.0371, 0.8703, 0.7466], ["Tb", 0.4316, 0.8394, 0.9436], ["N", 0.8144, 0.1635, 0.8151], ["N", 0.5125, 0.5145, 0.9593], ["O", 0.3454, 0.3335, 0.9113], ["O", 0.1899, 0.0946, 0.7572], ["O", 0.2178, 0.8415, 0.964], ["N", 0.7573, 0.4002, 0.7867], ["O", 0.3695, 0.6062, 0.8557], ["O", 0.5285, 0.9856, 0.9056], ["O", 0.9877, 0.9852, 0.6456], ["O", 0.6969, 0.5057, 0.8424], ["Hf", 0.3336, 0.4956, 0.9348], ["O", 0.8318, 0.6737, 0.9641], ["Tb", 0.8498, 0.0614, 0.6779], ["Tb", 0.1401, 0.1344, 0.9313], ["Tb", 0.4358, 0.4938, 0.7362], ["N", 0.3411, 0.6641, 0.6484], ["N", 0.8971, 0.9338, 0.7149], ["O", 0.836, 0.1888, 0.9609], ["Tb", 0.1744, 0.0487, 0.678], ["Hf", 0.7176, 0.1923, 0.7792], ["Hf", 0.8505, 0.3709, 0.6656], ["N", 0.7838, 0.9256, 0.8603], ["O", 0.1096, 0.3099, 0.8329], ["O", 0.4986, 0.1138, 0.7884]]}, "structure_after_r2scan": {"lattice_angstrom": [[9.228, 5.328, 0.0], [-9.228, 5.328, 0.0], [0.0, 0.0, 45.11]], "sites_fractional": [["Si", 0.0105, 0.5049, 0.6082], ["Si", 0.1635, 0.8351, 0.6086], ["Si", 0.9909, 0.9903, 0.6087], ["Si", 0.1593, 0.3267, 0.5955], ["Si", 0.3374, 0.6709, 0.6104], ["Si", 0.3322, 0.17, 0.6084], ["Si", 0.5024, 0.4988, 0.6074], ["Si", 0.6708, 0.8333, 0.6097], ["Si", 0.4941, 0.9946, 0.6082], ["Si", 0.662, 0.3246, 0.6096], ["Si", 0.8235, 0.6531, 0.6068], ["Si", 0.8274, 0.1639, 0.6071], ["C", 0.1721, 0.672, 0.5943], ["C", 0.3295, 0.0017, 0.5943], ["C", 0.1607, 0.1592, 0.5935], ["C", 0.3308, 0.4966, 0.5946], ["C", 0.5017, 0.8314, 0.5944], ["C", 0.4999, 0.3327, 0.5941], ["C", 0.6633, 0.6643, 0.5932], ["C", 0.8329, 0.9994, 0.5937], ["C", 0.6602, 0.1612, 0.5934], ["C", 0.834, 0.4921, 0.5942], ["C", 0.9931, 0.8263, 0.5943], ["C", 0.9964, 0.3326, 0.5922], ["Si", 0.1681, 0.6689, 0.5524], ["Si", 0.3331, 0.0005, 0.5524], ["Si", 0.1652, 0.1636, 0.5506], ["Si", 0.3343, 0.5013, 0.551], ["Si", 0.5004, 0.8334, 0.5526], ["Si", 0.5012, 0.333, 0.5521], ["Si", 0.6661, 0.6664, 0.5518], ["Si", 0.8323, 0.9989, 0.5521], ["Si", 0.6648, 0.1652, 0.5521], ["Si", 0.8336, 0.4983, 0.5523], ["Si", 0.998, 0.8314, 0.5523], ["Si", 0.9979, 0.3333, 0.5503], ["C", 0.1667, 0.5, 0.5378], ["C", 0.3333, 0.8333, 0.5378], ["C", 0.1667, 1.0, 0.5378], ["C", 0.3333, 0.3333, 0.5378], ["C", 0.5, 0.6667, 0.5378], ["C", 0.5, 0.1667, 0.5378], ["C", 0.6667, 0.5, 0.5378], ["C", 0.8333, 0.8333, 0.5378], ["C", 0.6667, 1.0, 0.5378], ["C", 0.8333, 0.3333, 0.5378], ["C", 0.0, 0.6667, 0.5378], ["C", 0.0, 0.1667, 0.5378], ["Si", 0.1667, 0.5, 0.4959], ["Si", 0.3333, 0.8333, 0.4959], ["Si", 0.1667, 1.0, 0.4959], ["Si", 0.3333, 0.3333, 0.4959], ["Si", 0.5, 0.6667, 0.4959], ["Si", 0.5, 0.1667, 0.4959], ["Si", 0.6667, 0.5, 0.4959], ["Si", 0.8333, 0.8333, 0.4959], ["Si", 0.6667, 1.0, 0.4959], ["Si", 0.8333, 0.3333, 0.4959], ["Si", 0.0, 0.6667, 0.4959], ["Si", 0.0, 0.1667, 0.4959], ["C", 0.1667, 0.6667, 0.4819], ["C", 0.3333, 0.0, 0.4819], ["C", 0.1667, 0.1667, 0.4819], ["C", 0.3333, 0.5, 0.4819], ["C", 0.5, 0.8333, 0.4819], ["C", 0.5, 0.3333, 0.4819], ["C", 0.6667, 0.6667, 0.4819], ["C", 0.8333, 0.0, 0.4819], ["C", 0.6667, 0.1667, 0.4819], ["C", 0.8333, 0.5, 0.4819], ["C", 0.0, 0.8333, 0.4819], ["C", 0.0, 0.3333, 0.4819], ["Si", 0.1667, 0.6667, 0.44], ["Si", 0.3333, 0.0, 0.44], ["Si", 0.1667, 0.1667, 0.44], ["Si", 0.3333, 0.5, 0.44], ["Si", 0.5, 0.8333, 0.44], ["Si", 0.5, 0.3333, 0.44], ["Si", 0.6667, 0.6667, 0.44], ["Si", 0.8333, 0.0, 0.44], ["Si", 0.6667, 0.1667, 0.44], ["Si", 0.8333, 0.5, 0.44], ["Si", 0.0, 0.8333, 0.44], ["Si", 0.0, 0.3333, 0.44], ["C", 1.0, 0.5, 0.4262], ["C", 0.1667, 0.8333, 0.4262], ["C", 0.0, 0.0, 0.4262], ["C", 0.1667, 0.3333, 0.4262], ["C", 0.3333, 0.6667, 0.4262], ["C", 0.3333, 0.1667, 0.4262], ["C", 0.5, 0.5, 0.4262], ["C", 0.6667, 0.8333, 0.4262], ["C", 0.5, 1.0, 0.4262], ["C", 0.6667, 0.3333, 0.4262], ["C", 0.8333, 0.6667, 0.4262], ["C", 0.8333, 0.1667, 0.4262], ["Si", 1.0, 0.5, 0.3842], ["Si", 0.1667, 0.8333, 0.3842], ["Si", 0.0, 0.0, 0.3842], ["Si", 0.1667, 0.3333, 0.3842], ["Si", 0.3333, 0.6667, 0.3842], ["Si", 0.3333, 0.1667, 0.3842], ["Si", 0.5, 0.5, 0.3842], ["Si", 0.6667, 0.8333, 0.3842], ["Si", 0.5, 1.0, 0.3842], ["Si", 0.6667, 0.3333, 0.3842], ["Si", 0.8333, 0.6667, 0.3842], ["Si", 0.8333, 0.1667, 0.3842], ["C", 0.1667, 0.6667, 0.3702], ["C", 0.3333, 0.0, 0.3702], ["C", 0.1667, 0.1667, 0.3702], ["C", 0.3333, 0.5, 0.3702], ["C", 0.5, 0.8333, 0.3702], ["C", 0.5, 0.3333, 0.3702], ["C", 0.6667, 0.6667, 0.3702], ["C", 0.8333, 0.0, 0.3702], ["C", 0.6667, 0.1667, 0.3702], ["C", 0.8333, 0.5, 0.3702], ["C", 0.0, 0.8333, 0.3702], ["C", 0.0, 0.3333, 0.3702], ["H", 0.1667, 0.6667, 0.3465], ["H", 0.3333, 0.0, 0.3465], ["H", 0.1667, 0.1667, 0.3465], ["H", 0.3333, 0.5, 0.3465], ["H", 0.5, 0.8333, 0.3465], ["H", 0.5, 0.3333, 0.3465], ["H", 0.6667, 0.6667, 0.3465], ["H", 0.8333, 0.0, 0.3465], ["H", 0.6667, 0.1667, 0.3465], ["H", 0.8333, 0.5, 0.3465], ["H", 0.0, 0.8333, 0.3465], ["H", 0.0, 0.3333, 0.3465], ["Si", 0.0017, 0.5106, 0.001], ["Si", 0.1811, 0.837, 0.0003], ["Si", 0.9972, 0.9938, 0.9986], ["Si", 0.1651, 0.3319, 0.9979], ["Si", 0.3275, 0.6574, 0.0026], ["Si", 0.3318, 0.1661, 0.0005], ["Si", 0.506, 0.505, 0.9989], ["Si", 0.6643, 0.8405, 0.0003], ["Si", 0.5079, 0.0135, 0.0019], ["Si", 0.6748, 0.3358, 0.9987], ["Si", 0.8351, 0.6685, 0.0006], ["Si", 0.8364, 0.1726, 0.9977], ["C", 0.1696, 0.6687, 0.0157], ["C", 0.3382, 0.0059, 0.0148], ["C", 0.1636, 0.1643, 0.0128], ["C", 0.3352, 0.4957, 0.0141], ["C", 0.4954, 0.835, 0.0136], ["C", 0.5027, 0.3349, 0.0125], ["C", 0.669, 0.6731, 0.0135], ["C", 0.8352, 0.0038, 0.0126], ["C", 0.6746, 0.1724, 0.0149], ["C", 0.8331, 0.5029, 0.0146], ["C", 0.0066, 0.8334, 0.0131], ["C", 0.002, 0.3388, 0.0125], ["Si", 0.1668, 0.6669, 0.0566], ["Si", 0.3338, 0.001, 0.0563], ["Si", 0.1657, 0.1661, 0.0552], ["Si", 0.3334, 0.4983, 0.0558], ["Si", 0.4988, 0.8335, 0.0559], ["Si", 0.5005, 0.3336, 0.0551], ["Si", 0.6668, 0.6676, 0.0556], ["Si", 0.834, 0.0012, 0.0551], ["Si", 0.6687, 0.1682, 0.056], ["Si", 0.8328, 0.4999, 0.0559], ["Si", 0.0016, 0.8333, 0.0554], ["Si", 0.0001, 0.334, 0.055], ["C", 0.1667, 0.5, 0.0696], ["C", 0.3333, 0.8333, 0.0696], ["C", 0.1667, 1.0, 0.0696], ["C", 0.3333, 0.3333, 0.0696], ["C", 0.5, 0.6667, 0.0696], ["C", 0.5, 0.1667, 0.0696], ["C", 0.6667, 0.5, 0.0696], ["C", 0.8333, 0.8333, 0.0696], ["C", 0.6667, 1.0, 0.0696], ["C", 0.8333, 0.3333, 0.0696], ["C", 0.0, 0.6667, 0.0696], ["C", 0.0, 0.1667, 0.0696], ["Si", 0.1667, 0.5, 0.1116], ["Si", 0.3333, 0.8333, 0.1116], ["Si", 0.1667, 1.0, 0.1116], ["Si", 0.3333, 0.3333, 0.1116], ["Si", 0.5, 0.6667, 0.1116], ["Si", 0.5, 0.1667, 0.1116], ["Si", 0.6667, 0.5, 0.1116], ["Si", 0.8333, 0.8333, 0.1116], ["Si", 0.6667, 1.0, 0.1116], ["Si", 0.8333, 0.3333, 0.1116], ["Si", 0.0, 0.6667, 0.1116], ["Si", 0.0, 0.1667, 0.1116], ["C", 0.1667, 0.6667, 0.1256], ["C", 0.3333, 0.0, 0.1256], ["C", 0.1667, 0.1667, 0.1256], ["C", 0.3333, 0.5, 0.1256], ["C", 0.5, 0.8333, 0.1256], ["C", 0.5, 0.3333, 0.1256], ["C", 0.6667, 0.6667, 0.1256], ["C", 0.8333, 0.0, 0.1256], ["C", 0.6667, 0.1667, 0.1256], ["C", 0.8333, 0.5, 0.1256], ["C", 0.0, 0.8333, 0.1256], ["C", 0.0, 0.3333, 0.1256], ["Si", 0.1667, 0.6667, 0.1675], ["Si", 0.3333, 0.0, 0.1675], ["Si", 0.1667, 0.1667, 0.1675], ["Si", 0.3333, 0.5, 0.1675], ["Si", 0.5, 0.8333, 0.1675], ["Si", 0.5, 0.3333, 0.1675], ["Si", 0.6667, 0.6667, 0.1675], ["Si", 0.8333, 0.0, 0.1675], ["Si", 0.6667, 0.1667, 0.1675], ["Si", 0.8333, 0.5, 0.1675], ["Si", 0.0, 0.8333, 0.1675], ["Si", 0.0, 0.3333, 0.1675], ["C", 1.0, 0.5, 0.1813], ["C", 0.1667, 0.8333, 0.1813], ["C", 0.0, 0.0, 0.1813], ["C", 0.1667, 0.3333, 0.1813], ["C", 0.3333, 0.6667, 0.1813], ["C", 0.3333, 0.1667, 0.1813], ["C", 0.5, 0.5, 0.1813], ["C", 0.6667, 0.8333, 0.1813], ["C", 0.5, 1.0, 0.1813], ["C", 0.6667, 0.3333, 0.1813], ["C", 0.8333, 0.6667, 0.1813], ["C", 0.8333, 0.1667, 0.1813], ["Si", 1.0, 0.5, 0.2233], ["Si", 0.1667, 0.8333, 0.2233], ["Si", 0.0, 0.0, 0.2233], ["Si", 0.1667, 0.3333, 0.2233], ["Si", 0.3333, 0.6667, 0.2233], ["Si", 0.3333, 0.1667, 0.2233], ["Si", 0.5, 0.5, 0.2233], ["Si", 0.6667, 0.8333, 0.2233], ["Si", 0.5, 1.0, 0.2233], ["Si", 0.6667, 0.3333, 0.2233], ["Si", 0.8333, 0.6667, 0.2233], ["Si", 0.8333, 0.1667, 0.2233], ["C", 0.1667, 0.6667, 0.2372], ["C", 0.3333, 0.0, 0.2372], ["C", 0.1667, 0.1667, 0.2372], ["C", 0.3333, 0.5, 0.2372], ["C", 0.5, 0.8333, 0.2372], ["C", 0.5, 0.3333, 0.2372], ["C", 0.6667, 0.6667, 0.2372], ["C", 0.8333, 0.0, 0.2372], ["C", 0.6667, 0.1667, 0.2372], ["C", 0.8333, 0.5, 0.2372], ["C", 0.0, 0.8333, 0.2372], ["C", 0.0, 0.3333, 0.2372], ["H", 0.1667, 0.6667, 0.261], ["H", 0.3333, 0.0, 0.261], ["H", 0.1667, 0.1667, 0.261], ["H", 0.3333, 0.5, 0.261], ["H", 0.5, 0.8333, 0.261], ["H", 0.5, 0.3333, 0.261], ["H", 0.6667, 0.6667, 0.261], ["H", 0.8333, 0.0, 0.261], ["H", 0.6667, 0.1667, 0.261], ["H", 0.8333, 0.5, 0.261], ["H", 0.0, 0.8333, 0.261], ["H", 0.0, 0.3333, 0.261], ["O", 0.3538, 0.0399, 0.704], ["Tb", 0.3699, 0.0409, 0.8842], ["Tb", 0.2106, 0.2273, 0.7901], ["N", 0.6812, 0.3315, 0.9609], ["O", 0.3677, 0.3677, 0.8216], ["N", 0.6939, 0.8356, 0.6471], ["N", 0.3139, 0.8766, 0.7554], ["O", 0.9587, 0.53, 0.8423], ["Tb", 0.7979, 0.4688, 0.881], ["Tb", 0.5397, 0.3009, 0.8143], ["N", 0.2331, 0.6406, 0.8044], ["O", 0.0075, 0.5451, 0.9656], ["N", 0.5877, 0.907, 0.6998], ["Tb", 0.5394, 0.818, 0.8722], ["Tb", 0.907, 0.1773, 0.8643], ["Tb", 0.0051, 0.394, 0.9341], ["O", 0.6077, 0.1421, 0.7355], ["Tb", 0.5581, 0.1042, 0.6822], ["O", 0.5458, 0.8383, 0.8204], ["O", 0.0757, 0.8009, 0.7011], ["N", 0.8337, 0.1882, 0.6437], ["Hf", 0.7315, 0.8113, 0.7381], ["O", 0.7091, 0.969, 0.7636], ["N", 0.8088, 0.7546, 0.7729], ["Hf", 0.4124, 0.1289, 0.7459], ["O", 0.3758, 0.0989, 0.8387], ["O", 0.6446, 0.8494, 0.9642], ["O", 0.8456, 0.7137, 0.9001], ["O", 0.9319, 0.3048, 0.759], ["O", 0.3317, 0.8327, 0.8628], ["Hf", 0.6118, 0.4506, 0.6761], ["O", 0.0244, 0.5862, 0.9038], ["Tb", 0.2491, 0.396, 0.6568], ["N", 0.561, 0.2605, 0.9047], ["O", 0.4745, 0.9812, 0.6435], ["O", 0.8111, 0.505, 0.6937], ["Tb", 0.3673, 0.8977, 0.8143], ["Hf", 0.5054, 0.3226, 0.9428], ["O", 0.2277, 0.4012, 0.7643], ["O", 0.0141, 0.6342, 0.7682], ["N", 0.1641, 0.329, 0.9597], ["O", 0.0757, 0.1279, 0.8821], ["Tb", 0.876, 0.7565, 0.6786], ["Hf", 0.6726, 0.1754, 0.9286], ["O", 0.3121, 0.6305, 0.9661], ["Tb", 0.1839, 0.6957, 0.6765], ["O", 0.1039, 0.2075, 0.685], ["Hf", 0.9551, 0.8969, 0.8735], ["Tb", 0.7807, 0.9142, 0.8117], ["O", 0.1557, 0.8422, 0.6449], ["O", 0.4983, 0.3209, 0.7091], ["O", 0.4896, 0.6926, 0.9154], ["Tb", 0.2856, 0.3611, 0.8674], ["Tb", 0.0847, 0.331, 0.7229], ["O", 0.4911, 0.4946, 0.6447], ["Tb", 0.0254, 0.7372, 0.9358], ["Hf", 0.5325, 0.7263, 0.6745], ["N", 0.6399, 0.6409, 0.7026], ["Tb", 0.6958, 0.7203, 0.9358], ["N", 0.6514, 0.3149, 0.6482], ["Hf", 0.2275, 0.6605, 0.759], ["Hf", 0.5189, 0.9078, 0.7418], ["O", 0.3283, 0.1606, 0.9632], ["Tb", 0.8594, 0.4488, 0.7394], ["Tb", 0.1686, 0.5945, 0.8657], ["O", 0.8642, 0.2636, 0.7014], ["O", 0.9887, 0.9732, 0.9622], ["Tb", 0.4152, 0.6009, 0.808], ["N", 0.8358, 0.2779, 0.8988], ["O", 0.7889, 0.6145, 0.6417], ["O", 0.1948, 0.4615, 0.9025], ["O", 0.964, 0.852, 0.8318], ["N", 0.4529, 0.6958, 0.7536], ["N", 0.0417, 0.5076, 0.6458], ["Tb", 0.0071, 0.4182, 0.8059], ["O", 0.4376, 0.3087, 0.7694], ["O", 0.3149, 0.1934, 0.644], ["Tb", 0.8568, 0.6194, 0.8089], ["O", 0.3157, 0.4811, 0.6994], ["O", 0.1057, 0.5488, 0.72], ["O", 0.5257, 0.0366, 0.9658], ["O", 0.1441, 0.9403, 0.9044], ["Tb", 0.0478, 0.8462, 0.7471], ["Tb", 0.4312, 0.8366, 0.9442], ["N", 0.8504, 0.1531, 0.8141], ["N", 0.5172, 0.513, 0.96], ["O", 0.3478, 0.3308, 0.9134], ["O", 0.1988, 0.071, 0.7579], ["O", 0.2186, 0.841, 0.9645], ["N", 0.7625, 0.3798, 0.7882], ["O", 0.3904, 0.5942, 0.8566], ["O", 0.5329, 0.9817, 0.9057], ["O", 0.9904, 0.9813, 0.6453], ["O", 0.6819, 0.4937, 0.8413], ["Hf", 0.3357, 0.4925, 0.9365], ["O", 0.8326, 0.6726, 0.9643], ["Tb", 0.8509, 0.0485, 0.6773], ["Tb", 0.1422, 0.1306, 0.9319], ["Tb", 0.4483, 0.483, 0.7359], ["N", 0.3467, 0.6562, 0.6481], ["N", 0.9124, 0.9253, 0.7148], ["O", 0.8363, 0.1845, 0.961], ["Tb", 0.178, 0.0401, 0.6786], ["Hf", 0.7348, 0.1745, 0.7801], ["Hf", 0.8578, 0.3663, 0.6654], ["N", 0.7852, 0.9258, 0.8655], ["O", 0.1081, 0.3656, 0.8432], ["O", 0.5154, 0.0961, 0.7884]]}, "definitions": "The barrier for holes is the channel's valence edge less the insulator's, and that for electrons is the insulator's conduction edge less the channel's. By our own rule, the glass's valence edge passes over one filled level for every 20 anions, which in oxides usually puts it 0.2 to 0.7 eV under the highest, and with nitrogen can put it further. Its conduction edge passes over up to as many empty levels that are spread over fewer than ten atoms.", "run_times": ["r²SCAN and HSE06 on the channel's crystal in our DFT code (8 atoms): 8 s on 16 vCPUs (Intel Xeon).", "melt, quench and vibrations of the glass with PET-MAD, 6 runs (97 atoms): 1,606 to 2,038 s each on 4 vCPUs (AMD EPYC).", "r²SCAN relaxation of the glass in our DFT code, 6 runs (97 atoms): 397 to 690 s each on 16 vCPUs (AMD EPYC, Intel Xeon).", "levels of the glass in our DFT code, once with HSE06 and twice with dielectric-dependent PBE0, 6 runs (97 atoms): 275 to 906 s each on 16 vCPUs (AMD EPYC, Intel Xeon).", "melt and quench of the insulator on the channel with PET-MAD, 10 runs (276 atoms): 806 to 1,476 s each on 16 vCPUs (AMD EPYC, Intel Xeon).", "r²SCAN relaxation of the stack in our DFT code, 10 runs (372 atoms): 258 to 613 s each on 16 vCPUs (AMD EPYC, Intel Xeon)."]}